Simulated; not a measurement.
{"formula": "Sc4RhAu3", "space_group": "Pmmm", "property": "optical response and colour of a metal", "method": {"name": "r²SCAN", "program": "dft", "known_error": "In our tests on 21 metals, its reflectance near 633 nm missed the measured one by 4 percentage points in the median, but by 19 to 28 in copper, TiN and AuAl₂, and in an earlier test by 38 in VN."}, "notes": ["The spectrum is that of independent particles, without local fields or spin–orbit coupling. The free electrons' damping isn't calculated, but taken as 0.1 eV. The transitions between bands are smeared by 0.1 eV, and their lifetimes, which would smooth peaks and dips, are left out.", "A reflectance is a flat surface's at normal incidence, and the colour is that of its mirror reflection in daylight. They and ε are means over polarisations. The film is free-standing and has that mean ε, and the sunlight is AM1.5G. The sphere is far smaller than the wavelength, and a value for a range is a mean over photon energy. The dip is the lowest clear local minimum from 390 to 750 nm, and its place is only rough.", "r²SCAN puts the filled d bands of Au too high, so any transitions from them begin too low, in a true metal by some tenths of an eV.", "The lowest plasmon is taken as the first energy at which ε₁ rises through zero with an ε₂ under 2, or under 5 if that zero is sharp. The strongest peak of energy loss can lie far higher. Over 8 eV ε₁ often grazes zero, so the plasmon can be many eV wide, and another zero could have counted. Its energy hasn't been tested against measurement."], "values": {"unscreened_plasma_energy_of_free_electrons_eV": 5.44, "least_unscreened_plasma_energy_over_polarisations_eV": 5.07, "polarisation_of_plasmon_and_onset": "along a", "lowest_plasmon_eV": 12.12, "interband_onset_eV": null, "reflectance_percent": {"450 nm": 28, "550 nm": 33, "633 nm": 49, "650 nm": 52}, "permittivity_at_633_nm": {"ε1": -3.2, "ε2": 6.2}, "dip_in_reflectance": {"wavelength_nm": 470, "reflectance_percent": 27}, "interband_ε2": {"0.5 eV": 44, "0.75 eV": 17, "1 eV": 12, "1.25 eV": 8.6, "1.5 eV": 7.0, "2 eV": 5.8, "3 eV": 7.0, "5 eV": 8.5}, "plasmonic_quality_−ε1/ε2_at_633_nm": 0.51, "colour_CIELAB": {"L*": 66, "a*": 11, "b*": 11, "C*": 16}, "sunlight_absorbed_by_an_opaque_piece_percent": 40, "daylight_through_a_10_nm_film_percent": 56, "width_of_hyperbolic_range_eV": 0.0, "absorption_of_a_small_sphere_in_water_um2_per_um3": {"400 to 700 nm": 26, "700 to 1350 nm": 7.9}, "mean_interband_ε2_from_800_to_2500_nm": 15}, "structure": {"cell": {"a": 3.344, "b": 4.744, "c": 9.431}, "sites": [["Sc", "1a", 0, 0, 0], ["Sc", "1c", 0, 0, 0.5], ["Sc", "2r", 0, 0.5, 0.2379], ["Rh", "1f", 0.5, 0.5, 0], ["Au", "1h", 0.5, 0.5, 0.5], ["Au", "2s", 0.5, 0, 0.2466]], "relaxed_in": "r²SCAN", "starting_structure": "a calculated one from the Alexandria database"}, "ground_state": {"method": "r²SCAN", "program": "dft", "energy_above_hull_meV_per_atom": 29, "magnetic_order": "none"}, "notes_on_the_results": {"notes": ["The free electrons' plasma energy is 5.44 eV (5.9 along a, 5.3 along b and 5.1 along c). The plasmon is given for light polarised along a, where the crystal conducts best. That polarisation's ε₁ first rises through zero at 2.18 eV, but with an ε₂ of 5.3 that is too damped to count as a plasmon. The lowest zero that is sharp, or has little loss, is the plasmon at 12.12 eV.", "Up to 8 eV, the mean ε₂ of the transitions between bands has a local peak of 11 at 4.0 eV. For light polarised along a, the ε₂ of the transitions between bands is already over 1 at 0.3 eV, the lowest energy that is looked at, so no onset is given. A clear window, in which it stays under 1 just above the plasmon, is looked for only where the plasmon lies under 5 eV.", "At 633 nm, depending on the polarisation, it reflects 45% along a, 50% along b and 50% along c, a contrast of 5 points.", "Between 0.5 and 5 eV, a small sphere of it in water absorbs with its most prominent peak at 2.02 eV, where its cross-section for each volume is 34 μm² per μm³ and ε is −1.8 + 5.4i for the polarisation that absorbs most. By 5 eV that cross-section has risen further, to 48. The sphere's plasmon needs ε₁ near −3.5 and a small ε₂.", "From 5.49 eV to 5.86 eV, ε₁ is negative for one polarisation and positive for another, and that is the widest of several such stretches. But to count as hyperbolic it has to be larger in size than ε₂ in both, and no such range is 0.05 eV wide. Within that stretch it comes nearest at 5.76 eV, where ε is −0.24 + 9.2i along a, 0.76 + 9.4i along b and −0.75 + 9.4i along c."]}, "run_times": {"this_property": ["r²SCAN single point with independent-particle optics (8 atoms, 420 k-points, 210-point k-mesh for the optics, 131 bands, k·p interpolation between the k-points): 1.7 min on 4 vCPUs (AMD EPYC)."]}}